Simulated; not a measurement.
{"material": "amorphous Zr₃₃Si₃₁Ti₁₉Hf₁₇ oxide", "nominal_atomic_percent": {"Hf": 5.67, "O": 66.67, "Si": 10.33, "Ti": 6.33, "Zr": 11.0}, "how_its_cells_were_made": "The learned potential PET-MAD-S 1.6 cooled 6 melts of about 100 atoms (starting temperature 3800 to 4300 K) at 84 to 95 K/ps, with its pressure corrected to DFT's, to 45% of their starting temperature, and then to 300 K in a few ps. VASP, in r²SCAN+rVV10 without spin, then relaxed each glass's atoms and volume at 0 K. Springs kept the hot anions from pairing. So fast a quench leaves more disorder than a real glass has, and the composition may really crystallise or unmix.", "cell": "Number 1 of 6. One cell's values scatter about the glass's.", "atoms_in_the_cell": {"Hf": 6, "O": 66, "Si": 10, "Ti": 6, "Zr": 11}, "structure": {"method": "A learned potential's quench, last relaxed in r²SCAN+rVV10 by our DFT code.", "cubic_cell_side_angstrom": 10.768, "positions_angstrom": {"Hf": [[6.72, 8.24, 6.46], [6.53, 6.34, 3.89], [2.81, 1.57, 3.26], [3.71, 4.8, 4.51], [10.28, 9.3, 6.24], [0.5, 10.02, 3.02]], "O": [[3.92, 3.28, 3.1], [9.45, 10.35, 4.68], [6.99, 3.13, 2.0], [8.6, 8.53, 7.01], [2.66, 7.01, 0.63], [4.73, 1.01, 2.47], [8.11, 7.66, 4.08], [0.31, 8.46, 10.07], [5.46, 10.61, 0.17], [7.96, 6.63, 8.64], [1.42, 8.43, 2.16], [2.02, 5.41, 3.35], [5.68, 2.73, 7.04], [4.45, 6.39, 3.38], [8.29, 4.52, 0.28], [7.58, 9.41, 9.73], [0.5, 7.77, 7.4], [1.43, 2.83, 2.18], [6.87, 6.28, 5.94], [3.07, 9.16, 8.86], [7.04, 5.89, 1.84], [1.62, 0.23, 9.75], [10.76, 3.96, 4.53], [0.46, 5.24, 0.86], [3.38, 1.9, 10.64], [0.23, 5.73, 8.92], [9.76, 8.68, 2.28], [2.37, 3.24, 5.12], [3.08, 9.03, 4.07], [3.7, 3.55, 8.56], [6.98, 10.33, 5.82], [1.4, 3.23, 9.95], [3.51, 1.03, 7.67], [5.82, 0.31, 8.58], [8.96, 3.87, 8.56], [9.62, 5.84, 6.61], [4.87, 9.06, 2.02], [0.64, 2.58, 6.79], [5.2, 6.63, 10.77], [0.0, 8.23, 4.58], [10.05, 2.26, 0.01], [7.62, 1.16, 10.57], [4.32, 4.87, 6.41], [3.41, 7.39, 6.1], [4.54, 9.6, 6.43], [8.09, 4.86, 3.68], [1.28, 10.19, 6.85], [6.34, 1.59, 4.58], [5.6, 7.84, 8.05], [7.08, 10.65, 2.43], [8.96, 7.15, 0.11], [5.74, 4.35, 4.22], [1.34, 5.25, 6.51], [8.28, 3.35, 5.93], [8.69, 1.7, 3.6], [10.19, 6.28, 2.84], [3.54, 4.58, 0.15], [10.31, 0.46, 1.7], [1.26, 0.67, 4.37], [5.6, 8.17, 4.69], [3.76, 1.11, 5.08], [2.07, 0.24, 1.92], [6.12, 4.81, 8.54], [9.46, 3.63, 2.21], [3.31, 6.36, 8.92], [10.11, 9.99, 8.32]], "Si": [[3.02, 3.37, 9.99], [3.69, 6.15, 10.48], [9.62, 7.63, 3.54], [4.08, 8.61, 5.23], [1.0, 3.82, 5.83], [5.53, 10.5, 1.85], [8.02, 4.54, 1.98], [0.25, 6.15, 7.36], [4.95, 4.05, 7.65], [6.77, 0.01, 9.88]], "Ti": [[3.84, 7.74, 7.86], [7.75, 0.19, 4.24], [5.7, 2.75, 3.3], [1.06, 9.55, 8.78], [8.99, 3.39, 4.36], [0.65, 4.57, 2.6]], "Zr": [[8.7, 1.69, 1.4], [10.21, 4.17, 9.97], [9.1, 8.28, 9.14], [3.8, 0.25, 9.43], [1.09, 1.51, 0.55], [0.12, 7.27, 0.97], [5.36, 0.88, 6.39], [7.07, 6.04, 10.35], [7.94, 4.91, 7.23], [2.03, 1.18, 6.26], [3.37, 7.82, 2.39]]}}, "density": {"method": "The volume that VASP's r²SCAN+rVV10 gave after the learned potential's quench.", "known_error": "It was 4% from the measured density (root mean square) in 45 oxide glasses and dense films.", "g_per_cm3": 4.92}, "thermal_conductivity": {"method": "Calculated by the harmonic theory of Allen and Feldman, in r²SCAN+rVV10 without spin, by our plane-wave PAW DFT code. That relaxed the cell's atoms again at its volume, to 0.003 eV/Å, and found its force constants by perturbation theory, at 500 eV and Γ. They were interpolated to 4×4×4 wavevectors, with the long-ranged forces of the Born charges. A mode's diffusivity sums its couplings to the others by the heat flux, and we gave that sum's delta function a Gaussian's standard deviation of 1.3 meV, which is four spacings of the lower half of the modes. The modes have Bose–Einstein statistics, and the structure is frozen at every temperature. Anharmonicity, the long free paths of sound waves, any electrons' heat and a film's interfaces are left out.", "known_error": "It usually reads low, and it failed its check on films. For about 55 bulk oxide glasses at room temperature, it gave a median 0.8 of the measured value, and 0.65 to 1.1 for eight in ten. About a quarter of those were measured as diffusivities, which we multiplied by our own heat capacities. For 19 oxide and nitride films the median was 0.8 too, but that range was 0.5 to 1.6, and it predicted the changes between one laboratory's films no better than assuming none. In–Zn and In–Ga–Zn oxides read 0.45 to 0.75, and no oxide of Hf or Zr could be checked. Other temperatures are nearly unchecked, and the cold values can be much lower still, as Si₃N₄'s was at 100 K.", "at_300_k_w_per_m_k": 0.794, "along_x_y_and_z_at_300_k_w_per_m_k": [0.809, 0.783, 0.791], "by_temperature_w_per_m_k": {"100 K": 0.381, "150 K": 0.535, "200 K": 0.649, "250 K": 0.733, "300 K": 0.794, "400 K": 0.875, "500 K": 0.922, "600 K": 0.952}}, "dielectric_response": {"method": "Perturbation theory in r²SCAN+rVV10 by our DFT code, on a shifted 2×2×2 mesh, with the ions' part from the harmonic modes at Γ. One soft mode can dominate that part in a cell.", "known_error": "These weren't themselves checked against measurements. In 356 oxide cells both constants were a median 2% above those of a method in VASP, whose static constant erred by about 25% against measured oxides. That one was 1.6 to 1.8 times too high for five of nine films with much La or Zr, and only 0.4 to 0.6 of the four highest measured constants, those of Nb₂O₅, SrTa₂O₆, LaLuO₃ and a bismuth borate.", "electronic_dielectric_constant": 3.87, "static_dielectric_constant": 13.8, "mean_born_charges_e": {"Hf": 5.0, "O": -2.24, "Si": 3.56, "Ti": 4.5, "Zr": 5.03}}, "run_times": ["r²SCAN+rVV10 relaxation, perturbation theory with a field and Allen–Feldman sums in our DFT code (99 atoms): 654 s on 16 vCPUs (AMD EPYC)."]}